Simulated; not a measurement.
{"formula": "Cu2Au5Si", "space_group": "Cmcm", "property": "relaxed structure and formation energy", "method": {"name": "r²SCAN", "program": "dft", "known_error": "On alloys and other crystals with few anions or none in our tests, it missed measured formation enthalpies by 0.05 eV per atom and volumes by 1.5% on average. Its competing phases and elements may have used any of our builds. Put on one zero, their energies agreed within 0.13 meV per atom in nine of ten, but about one magnetic run in fifty ended in another state."}, "notes": ["The values with spin–orbit coupling rest on a further run, with no atom moved. All the others leave it out.", "The hull is built from a list of measured and predicted phases of these elements, in the same method. Most of those were relaxed by a learned potential and then loosely by DFT, which in a few left the potential's cell as it was.", "In our tests the cohesive energies of 22 transition metals missed by 0.4 eV per atom on average, and a compound carries its elements' errors in proportion.", "The states at the Fermi level are averaged over about 0.1 eV.", "A label such as Au1 counts that element's sites, in the structure's order.", "The formation energy is relative to fcc Cu, fcc Au and diamond Si.", "Our list of phases has no other structure of this formula, so none was compared."], "values": {"formation_energy_eV_per_atom": 0.003, "energy_above_hull_meV_per_atom": 42, "cohesive_energy_eV_per_atom": 3.69, "band_gap_eV": 0.0, "states_at_fermi_level_per_eV_per_atom": 0.25, "unenhanced_sommerfeld_coefficient_mJ_per_K2_per_mol_of_atoms": 0.59, "density_g_per_cm3": 15.09, "volume_Å3_per_atom": 15.68, "magnetic_order": "none", "formation_energy_with_spin_orbit_eV_per_atom": -0.004, "band_gap_with_spin_orbit_eV": 0.0, "states_at_fermi_level_with_spin_orbit_per_eV_per_atom": 0.25, "dimensions_of_bonding": 3, "is_polar": false, "nearest_neighbours_Å": {"Cu–Si": 2.43, "Au–Si": 2.44, "Cu–Au": 2.72}, "neighbours": {"Cu": "2 Si at 2.43 Å, 1 Cu at 2.55 Å and 7 Au at 2.72 to 2.86 Å", "Au1": "3 Si (1 at 2.44 and 2 at 2.97 Å), 2 Cu at 2.80 Å and 6 Au (4 at 2.89 and 2 at 3.07 Å)", "Au2": "1 Si at 2.48 Å, 3 Cu (1 at 2.79 and 2 at 2.86 Å) and 8 Au at 2.87 to 2.95 Å [cuboctahedron]", "Au3": "3 Cu (2 at 2.72 and 1 at 2.73 Å), 9 Au at 2.87 to 3.07 Å and 1 Si at 3.08 Å", "Si": "4 Cu at 2.43 Å and 7 Au (3 at 2.44 to 2.48 and 4 at 2.97 to 3.08 Å)"}, "lowest_mixture_of_other_formulas": [{"formula": "Au4Si", "space_group": "I-42m", "share_of_atoms": 0.469, "formation_energy_eV_per_atom": -0.019, "structure_is_from": "OQMD"}, {"formula": "CuAu2", "space_group": "I4/mmm", "share_of_atoms": 0.375, "formation_energy_eV_per_atom": -0.046, "structure_is_from": "Alexandria"}, {"formula": "Cu4Si", "space_group": "P2_13", "share_of_atoms": 0.156, "formation_energy_eV_per_atom": -0.081, "structure_is_from": "our own calculations"}], "energy_above_that_mixture_meV_per_atom": 42}, "structure": {"cell": {"a": 4.091, "b": 9.194, "c": 13.341}, "sites": [["Cu", "8f", 0, 0.2485, 0.1544], ["Au", "4c", 0, 0.5199, 0.25], ["Au", "8f", 0, 0.0464, 0.6044], ["Au", "8f", 0, 0.349, 0.5381], ["Si", "4c", 0, 0.7852, 0.25]], "relaxed_in": "r²SCAN", "before_relaxation": {"source": "a calculated one from the Alexandria database", "space_group": "Cmcm", "cell": {"a": 4.197, "b": 9.329, "c": 13.266}, "sites": [["Cu", "8f", 0, 0.2442, 0.1548], ["Au", "4c", 0, 0.5129, 0.25], ["Au", "8f", 0, 0.048, 0.6048], ["Au", "8f", 0, 0.3498, 0.5382], ["Si", "4c", 0, 0.7772, 0.25]]}}, "notes_on_the_results": {"notes": ["DFT reaches this structure both by itself and after a learned potential has taken the relaxation's first steps. No distortion of lower symmetry was looked for, except any that an order of spins or orbitals brings, so the crystal may be unstable against one.", "No lower state came from starting with parallel spins."]}, "run_times": {"relaxation_and_ground_state": ["The learned potential PET-MAD, first guess at the structure, which DFT may not use (16 atoms): 9 s on 4 vCPUs (AMD EPYC).", "r²SCAN single point, 3 runs (16 atoms): from 23 s (180 k-points, light settings) to 27 s (40 k-points, spin-polarised) on 4 vCPUs (Intel Xeon), summing to 75 s.", "r²SCAN single point, 3 runs (16 atoms): from 11 s (384 k-points) to 15 s (180 k-points, spin-polarised, light settings) on 16 vCPUs, summing to 40 s.", "r²SCAN relaxation, 4 runs (16 atoms): from 6 s (54 k-points, 5 steps) to 74 s (384 k-points, 7 steps) on 16 vCPUs, summing to 1.9 min.", "r²SCAN single point with band energies (16 atoms, 225 k-points, bands at 169 k-points): 32 s on 16 vCPUs (Intel Xeon).", "r²SCAN single point with density of states (16 atoms, 96 k-points, 768-point k-mesh for the density of states): 28 s on 16 vCPUs (Intel Xeon).", "r²SCAN+SOC single point with density of states (16 atoms, 96 k-points, 768-point k-mesh for the density of states): 38 s on 16 vCPUs (AMD EPYC).", "Together these used 73 vCPU-minutes."]}}